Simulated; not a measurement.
{"formula": "SrLaPdAu", "space_group": "Amm2", "property": "optical response and colour of a metal", "method": {"name": "r²SCAN", "program": "dft", "known_error": "In our tests on 21 metals, its reflectance near 633 nm missed the measured one by 4 percentage points in the median, but by 19 to 28 in copper, TiN and AuAl₂, and in an earlier test by 38 in VN."}, "notes": ["The spectrum is that of independent particles, without local fields or spin–orbit coupling. The free electrons' damping isn't calculated, but taken as 0.1 eV. The transitions between bands are smeared by 0.1 eV, and their lifetimes, which would smooth peaks and dips, are left out.", "A reflectance is a flat surface's at normal incidence, and the colour is that of its mirror reflection in daylight. They and ε are means over polarisations. The film is free-standing and has that mean ε, and the sunlight is AM1.5G. The sphere is far smaller than the wavelength, and a value for a range is a mean over photon energy.", "r²SCAN puts the filled d bands of Au too high, so any transitions from them begin too low, in a true metal by some tenths of an eV. r²SCAN misplaces the f levels of La, so the transitions from or to them are unreliable.", "The lowest plasmon is taken as the first energy at which ε₁ rises through zero with an ε₂ under 2, or under 5 if that zero is sharp. The strongest peak of energy loss can lie far higher. Over 8 eV ε₁ often grazes zero, so the plasmon can be many eV wide, and another zero could have counted. Its energy hasn't been tested against measurement."], "values": {"unscreened_plasma_energy_of_free_electrons_eV": 3.98, "least_unscreened_plasma_energy_over_polarisations_eV": 3.25, "polarisation_of_plasmon_and_onset": "along a", "lowest_plasmon_eV": 9.24, "interband_onset_eV": null, "reflectance_percent": {"450 nm": 45, "550 nm": 46, "633 nm": 44, "650 nm": 44}, "permittivity_at_633_nm": {"ε1": 0.37, "ε2": 12}, "interband_ε2": {"0.5 eV": 46, "0.75 eV": 39, "1 eV": 27, "1.25 eV": 15, "1.5 eV": 10, "2 eV": 12, "3 eV": 8.5, "5 eV": 5.6}, "colour_CIELAB": {"L*": 73, "a*": -2, "b*": 1, "C*": 3}, "sunlight_absorbed_by_an_opaque_piece_percent": 45, "daylight_through_a_10_nm_film_percent": 36, "width_of_hyperbolic_range_eV": 0.0, "absorption_of_a_small_sphere_in_water_um2_per_um3": {"400 to 700 nm": 24, "700 to 1350 nm": 9.5}, "mean_interband_ε2_from_800_to_2500_nm": 26}, "structure": {"cell": {"a": 4.611, "b": 4.116, "c": 11.518}, "sites": [["Sr", "2a", 0, 0, 0], ["La", "2b", 0.5, 0, 0.2735], ["Pd", "2a", 0, 0, 0.7262], ["Au", "2b", 0.5, 0, 0.5621]], "relaxed_in": "r²SCAN", "starting_structure": "a calculated one from the Alexandria database"}, "ground_state": {"method": "r²SCAN", "program": "dft", "energy_above_hull_meV_per_atom": 43, "magnetic_order": "none"}, "notes_on_the_results": {"notes": ["The free electrons' plasma energy is 3.98 eV (4.5 along a, 4.1 along b and 3.3 along c). The plasmon is given for light polarised along a, where the crystal conducts best. That polarisation's ε₁ first rises through zero at 6.48 eV, but with an ε₂ of 2.7 that is too damped to count as a plasmon. With such a loss a zero counts only if its width is under a fifth of its energy, and this one's width is 1.76 eV. The lowest zero that is sharp, or has little loss, is the plasmon at 9.24 eV.", "For light polarised along a, the ε₂ of the transitions between bands is already over 1 at 0.3 eV, the lowest energy that is looked at, so no onset is given. A clear window, in which it stays under 1 just above the plasmon, is looked for only where the plasmon lies under 5 eV.", "At 633 nm, by axis, ε is −0.40 + 13i along a, −0.67 + 11i along b and 2.2 + 11i along c. Depending on the polarisation, it reflects 47% along a, 45% along b and 41% along c, a contrast of 6 points.", "The absorption of a small sphere of it in water has no strong, clear peak between 0.5 and 5 eV, but rises to 70 μm² per μm³ by 5 eV. The sphere's plasmon needs ε₁ near −3.5 and a small ε₂.", "From 4.08 eV to 5.42 eV, ε₁ is negative for one polarisation and positive for another, and that is the widest of several such stretches. But to count as hyperbolic it has to be larger in size than ε₂ in both, and no such range is 0.05 eV wide. Within that stretch it comes nearest at 4.88 eV, where ε is −1.5 + 5.2i along a, 1.5 + 5.5i along b and 0.29 + 5.2i along c."]}, "run_times": {"this_property": ["r²SCAN single point with independent-particle optics (4 atoms, 576 k-points, 83 bands, k·p interpolation between the k-points): 90 s on 4 vCPUs (AMD EPYC)."]}}